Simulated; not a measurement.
{"formula": "Ca2ScRuO6", "space_group": "P2_1/c", "property": "effective masses", "method": {"name": "r²SCAN without spin–orbit coupling or phonons, as the bare bands' conductivity masses, averaged over each edge's carriers at 300 K", "program": "The DFT code and BoltzTraP2 26.3.1", "known_error": "We have no test on magnets or on bands as narrow as its holes', whose masses depend strongly on the functional, and whose real carriers often hop as small polarons."}, "notes": ["A carrier's mass is the harmonic mean over directions.", "The distance to the next band is the least at one k-point, among the states within 0.1 eV of the edge.", "The moments are held in their order, which a real crystal may have lost at 300 K. Another order, even of nearly the same energy, can halve or double a heavy mass.", "Values are capped at 50 mₑ. A heavier mass is only rough, and the interpolation's noise can make it far too light.", "Coordinates of k are in the reciprocal axes of the conventional cell.", "The remaining notes are on the crystal's structure and ground state.", "r²SCAN can choose the wrong magnetic order, or give one to a crystal that really has none."], "caution": "Some of these results are doubtful; see the notes after them.", "values": {"electron_mass_mₑ": 1.0, "electron_masses_by_direction_mₑ": {"along b": 0.59, "along a": 0.83, "normal to the ab plane": "over 50"}, "electron_density_of_states_mass_mₑ": 2.3, "effective_density_of_conduction_states_at_300_K_per_cm3": 8.5e+19, "conduction_bottom_at": "zone-boundary point k = (0, 0, 0.5)", "distance_to_the_next_conduction_band_of_its_spin_eV": 0.32, "hole_mass_mₑ": 3.3, "hole_masses_by_direction_mₑ": {"along b": 2.3, "at 6° from a": 2.4, "at 6° from the normal to the ab plane": 14}, "hole_density_of_states_mass_mₑ": 3.3, "effective_density_of_valence_states_at_300_K_per_cm3": 1.5e+20, "valence_top_at": "zone-boundary point k = (0.5, 0.5, 0)", "distance_to_the_next_valence_band_of_its_spin_eV": 0.18}, "structure": {"cell": {"a": 5.436, "b": 5.6, "c": 9.466, "beta": 124.83}, "sites": [["Ca", "4e", 0.2629, 0.0534, 0.7497], ["Sc", "2a", 0, 0, 0], ["Ru", "2d", 0.5, 0, 0.5], ["O", "4e", 0.1656, 0.0298, 0.2589], ["O", "4e", 0.2586, 0.6962, 0.0476], ["O", "4e", 0.358, 0.2127, 0.0504]], "relaxed_in": "r²SCAN", "starting_structure": "a calculated one from the Alexandria database"}, "ground_state": {"method": "r²SCAN", "program": "dft", "energy_above_hull_meV_per_atom": 0, "magnetic_order": "antiferromagnetic"}, "notes_on_the_results": {"notes": ["Electrons, whose edge lies at the zone-boundary point k = (0, 0, 0.5): 0.59 mₑ along b, 0.83 along a and 830 normal to the ab plane, with a harmonic mean of 1.04. Their density-of-states mass, with all bands and valleys, is 2.25 mₑ. At the edge's own wavevector, the next band of its spin lies 0.52 eV higher. Among the states within 0.1 eV of the edge, that vertical distance falls to about 0.32 eV.", "The gap of these bands, 0.98 eV, is well under HSE06's, 2.25, so their edges may be other states than the real ones, or have other shapes.", "The remaining notes are on the crystal's structure and ground state.", "Without a U, the gap in r²SCAN of a compound with moments on an open d shell can be several times too narrow.", "The ground state leaves out spin–orbit coupling, which is strong on Ru, and can change or remove the moments, and with them the order and any gap."]}, "run_times": {"this_property": ["r²SCAN single point with band energies, 5 runs (20 atoms, 168 k-points, spin-polarised): from 39 s (bands at 110 k-points) to 52 s (bands at 295 k-points) on 16 vCPUs (AMD EPYC), summing to 3.8 min.", "BoltzTraP2, band interpolation and Boltzmann transport (20 atoms, 10 bands, 633 irreducible k-points): 10 s on 4 vCPUs (AMD EPYC).", "Together these used 61 vCPU-minutes."]}}